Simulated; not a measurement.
{"formula": "CaYMg", "space_group": "P4/nmm", "property": "magnetic ground state among collinear orders", "method": {"name": "r²SCAN", "program": "dft", "known_error": "On metals with no moment on V to Ni or in an f shell in our tests, it told rightly whether a magnet has a net moment or is an antiferromagnet in 4 of 7, gave moments to 7 of 18 that have no magnetic order, and made weak magnets' moments several times too large. Its competing phases and elements may have used one too. Put on one zero, their energies agreed within 0.13 meV per atom in nine of ten, but about one magnetic run in fifty ended in another state."}, "notes": ["The moments are spins alone, and a site's is that within a sphere whose radius is about 0.4 of its atom's shortest bond.", "r²SCAN can give a metal moments that are too large, or that the real one lacks, and can choose the wrong order."], "caution": "Some of these results are doubtful; see the notes after them.", "structure": {"origin_choice": 2, "cell": {"a": 3.896, "c": 12.912}, "sites": [["Ca", "2c", 0.25, 0.25, 0.1131], ["Y", "2c", 0.25, 0.25, 0.414], ["Mg", "2c", 0.25, 0.25, 0.7267]], "relaxed_in": "r²SCAN", "starting_structure": "a calculated one from the Alexandria database"}, "values": {"magnetic_order": "antiferromagnetic", "kind_of_order_is_decided_in_this_method": true, "net_moment_μB_per_formula_unit": 0.0, "site_moments_μB": {"Y": [0.23, -0.23], "Mg": [0.04, -0.04]}, "list_of_orders": [{"order": "the ground state's order (spins opposed in all of the Y–Y pairs at 11.06 Å)", "energy_meV_per_magnetic_atom": -10.8}, {"order": "parallel spins", "energy_meV_per_magnetic_atom": 0}, {"order": "no moments", "energy_meV_per_magnetic_atom": 16.3}]}, "ground_state": {"method": "r²SCAN", "program": "dft", "energy_above_hull_meV_per_atom": 26}, "notes_on_the_results": {"notes": ["By their coarse meshes of k-points, the list's energies can be several meV off.", "Spins are parallel out to 11.02 Å, and opposed in all of the Y–Y pairs at 11.04 Å and in none at 11.57 Å. The spins form (001) layers 2.2 to 10.7 Å apart, two up and two down.", "This is the lowest state found from seven collinear starts. The list's distances and energies, per Y, are from rougher runs with fewer k-points, on the structure relaxed from parallel spins. With the two compared states relaxed and with the full k-points, this state lies 9.6 meV per Y below parallel spins."]}}